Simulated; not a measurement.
{"film": "CuAl2", "face": "θ-CuAl₂(101)", "precursor": "[Cu(iPr-amd)]2", "co_reactants": ["Al(CH3)2Cl", "H2"], "abbreviations": {"HiPr-amd": "N,N'-diisopropylacetamidine, C8H18N2", "iPr-amd": "N,N'-diisopropylacetamidinate, C8H17N2"}, "about": "A calculated cycle of thermal atomic layer deposition (ALD), in growth on one face of the film itself, so it says nothing of nucleation on another material. Its values are calculated, and use a measurement only where they say so. The precursor and the process may never have been tried, and volatility wasn't calculated. * marks an adsorbed species, (g) a gas and (s) a solid. Formulas show which atoms are joined, and no multiple bonds.", "caveat": "In rev-vdW-DF2's tests of this slab with Cl, CO and an adatom, a finer k-mesh than the energies' moved an energy of adsorption by up to 0.03 eV (2.5%), a wider cell (where the site was the same) by 0.01 eV (1.1%), and more held layers by 0.11 eV (10.4%), where the percentages are of those energies' mean size. By rev-vdW-DF2's static energies this ending would take up more Al even at the film's Al-poor limit, so a lone fragment here binds to a face that would probably be partly covered. The film is taken to be this form of the crystal, though it may grow in another, or be amorphous.", "series": ["Thermal ALD on θ-CuAl₂(101) with Al(CH3)2Cl and then H2, in which the metal's precursor changes", "Thermal ALD on θ-CuAl₂(101) from [Cu(iPr-amd)]2, in which the co-reactant changes", "Thermal ALD from [Cu(iPr-amd)]2 and Al(CH3)2Cl and then H2, in which the film or its face changes"], "conditions": "[Cu(iPr-amd)]2 at 10 Pa for 2 s, then Al(CH3)2Cl at 100 Pa for 10 s, then H2 at 100 Pa for 10 s, each followed by 5 s in vacuum. Single Cu(iPr-amd) units are in equilibrium with larger molecules, which are taken to land as such units with no barrier. Single Al(CH3)2Cl units are in equilibrium with larger molecules, which are taken to land as such units with no barrier.", "method": {"slab": "The slab was cut from the crystal at rev-vdW-DF2's lattice (a = 6.044, c = 4.870 Å), and is 6.3 Å thick, with its lowest 42% of atoms held and Al and Cu outermost. In rev-vdW-DF2 its surface energy is 20% above that of the lowest face that was tried, (001), at chemical potentials midway between those of the film's equilibria with its two neighbouring solids.", "dft": "Plane-wave PAW DFT in our DFT code. Each adsorbed fragment and each step was calculated alone on a slab about 11 to 14 Å wide. Learned potentials proposed poses and paths, and rev-vdW-DF2 gave the structures and the adsorbates' harmonic vibrations. r²SCAN+rVV10, optB88-vdW and RPBE are single points on those. optB88-vdW is close kin to rev-vdW-DF2, so their agreement shows little. RPBE has no dispersion, and can leave a molecule unbound on those structures, which acts as a false barrier to its landing, so its kinetics means little for bulky precursors.", "network": "The steps were listed by rule: the loss of each ligand, the scissions of small fragments, chosen transfers of H and of ligands, and the ways to volatile products. A step outside that list may be faster. A metal complex or silane that any of our cycles doses is taken only in the pose in which it lands, even where a step makes it on the face. Some have a form that is lower by 0.2 to about 2 eV, so such a step can be far too slow. A larger ligand breaks down only by the one or two routes that a rough search with the learned potential PET-MAD found easiest, and takes H in one order. That choice matters: for one Ru precursor, adding other cycles' carbon fragments cut the growth 7 to 600 times, and the precursor's own deposition thousands of times. The co-reactant by itself runs on all this cycle's steps, which depend on the precursor's ligands, so its own deposit, and whether growth counts as self-limited, can differ greatly between cycles on one face.", "rates": "Harmonic transition-state theory, on the adsorbates' own modes less a saddle's lowest, with those under 50 cm⁻¹ raised to that, and ideal gases with their full entropy. There's no tunnelling, and equivalent paths count once. Diffusion and a molecule's landing in its adsorbed state are assumed to have no barrier. An atom joins or leaves a solid, with no barrier, as a bare adatom. On a flat face a lone one usually lies well above the solid, so the last ligand may leave more easily at a real step or island. A metal atom can also do so with one of the face's O, as at a kink, and in a further run with one halogen. Either can give etching, which may or may not be real. Where DFT's layers of a compound film's own elements, or of Al or Zn, gather into islands, atoms also pass straight between those and the solids, which can speed etching as well as growth, though a step's values are a lone adatom's. Other atoms first have to leave theirs.", "simulation": "Our own mean-field rate equations, with 15 sites a nm² and nothing fitted to measurements, ran from the clean face for up to 100 cycles. Residues can go on building up for thousands, so even a growth that isn't marked as still changing may later fall, or stop. By-products never return, one with a metal, Si or B but no C or H leaves no faster than its vapour pressure in that functional allows (where it isn't also a reactant, and the calculated solids and 100 Pa of O2 can make it up; RPBE's is often many powers of ten above the others', and can give false etching), and the face keeps its structure. In a cycle, residues stay on top and block the face, and a solid that their chemical potentials favour is only noted. The precursor was also run by itself, on the steps that all its cycles on this face share, and once more with its metal's carbides, nitrides, oxides and phosphides free to grow and one atomic layer of the film within reach. Any carbon of its own can also become graphite, with no barrier, in a third such run, and in no other. In those three its own O, and its N except on a nitride, are crowded as its other fragments are. No other solid has a surface of its own, so the model can miss the growth of an oxide that ends a real window. The cycles ended sooner only where they repeated exactly, or were very slow to integrate. Any others are marked as still changing if their deposit varied by over 5% plus 0.005 atoms a nm² in the last 30, unless they swing. A swing's mean can depend on the time steps. The metal and each calculated compound of the film's two elements can grow, with no barrier to nucleation or to mixing, though a bare metal atom reaches a compound only through its pure solid, and one atomic layer of the earlier film can react in each cycle, or in the whole of a reactant's run by itself. Many windows rest on that depth. Bare foreign adatoms that are under 1e-20 a site name no solid, unless the face also holds islands of them, or bare carbon chains.", "crowding": "A fragment's binding weakens as in DFT's layers of it, or of one with the same two or more atoms other than H, and steeply beyond the densest, which a small cell can make too sharp for a large ligand. Any other, and NH3, is raised by the layer's spreading pressure times its van der Waals footprint, and if it's volatile by at most its binding. Any attraction in DFT's layers is left out, unless single atoms gather into islands. A gas with a calculated vapour pressure counts as volatile above 1e-4 Pa, a sharp switch that can itself start or stop the growth. Only this cycle's own layers lend their curves, so another cycle on this face may crowd the same fragment differently. A molecule that may lie on top of the layer takes almost no room, so one that evaporates slowly can pile up past a layer. A metal complex's saddle is raised as its reactants are, and any other by the mean of its two sides. There are no hydrogen bonds between unlike species, so NH3 and H2O are hindered too much. In 5678 of our rev-vdW-DF2 calculations of a fragment or a saddle in a layer of another, made after this rule was chosen, the mean rise was 0.52 eV, and 0.80 eV by this rule, whose mean error was 0.50 eV (77% of the rises' mean size). 40% of those layers were of O, CO, Cl or F, and 75% on pure metals. A full layer can jam, since a step's products need their whole size in it, which can give a false lack of growth. Growth can be very sensitive to those sizes: making one residue 7% smaller cut one cycle's a hundredfold, and giving fragments that differ only in H their own sizes, in place of one, moved some onsets by over 200 K, in several functionals alike. The model also assumes that H crowds only H, that bare metal atoms crowd only each other, that a co-reactant's own O, N, halogen, Si, B, Al or Zn species crowd only each other (but for O beside a halide or oxide precursor), and that all the rest crowd each other. In DFT's layers those groups do crowd each other. The assumption stands in for a real layer's defects and for reactions on top of it, so the groups' amounts can add up to more than a real face holds. One further run has a single group. Where a layer was calculated in two cells, and its lone fragment binds more strongly in the wider one than in the narrower, that gain is left out, as is any smaller repulsion."}, "checks_against_measurements": ["This model missed our pass mark against published processes (70% of each outcome right, and temperatures within 50 K, better than guessing their median and 75% in order). So did an earlier version, whose cases guided its changes. It ran at its own doses, on flat faces, and is fitted to no case, but wasn't built blind to any. Growth counted, self-limited or not, at any temperature that the paper tried, unless one foreign solid stayed favoured. The figures are rev-vdW-DF2's. Its new cases are too few for a pass. Of 6 processes that grew the metal, it grew it in 3, but all of those are just old cases with one more dose. In 6 that grew an oxide or a nitride, it grew no metal, but nothing else either. For 7 precursors, its temperatures of decomposition were a mean 219 K from the published ones (42% of the absolute temperature; +162 K with its sign), or 120 K (23%; +40 K) if their carbon can become graphite, against 85 K for guessing their median. Many of the published ones are only upper bounds, and one is disputed. On the old cases, which are no test of the changes, it grew the metal in 19 of the 24 that did (RPBE in 4, and rev-vdW-DF2 in 2 if every adsorbate crowds every other), and wrongly in 3 of the 11 that didn't. It was off by 78 K (16%; +58 K) in 18 lowest reported temperatures of growth, against 47 K for guessing, and by 267 K (50%; +255 K) in 8 of decomposition, or 126 K (24%; +37 K) with graphite, against 86 K. Temperatures outside 50 to 650 °C count as those ends, and without graphite 9 of the 15 precursors didn't decompose below 650 °C. Most of the processes that grew the metal burn the ligands of Ru, Rh or Ir, and none confirms the model's growth from a chloride, or of a silicide or an aluminide.", "The model also missed our pass mark on published processes for Co, Cu, Ni, Pt, W and four nitrides, with no silicide or aluminide among them. They were listed beforehand, but the model was then changed after runs on closely related cycles, and a few weren't calculated. In rev-vdW-DF2 it grew the metal in 13 of 15 that did (7 if every adsorbate crowds every other, and 4 in RPBE), though two of those were only a Cu precursor's own decomposition. The count stayed at 13 until more of nitrogen's steps were added, which made it 14, but that came after these results had been seen, so the gain is no test. It grew the metal in just 2 of 12 more that had been set aside as poorer tests. It grew a conducting nitride in 2 of 10 that did, and only from 450 °C. Of 28 that gave an oxide, another nitride or nothing, it wrongly grew the conductor in 11 (4 with that crowding), and nothing in 14. With O₂ or O₃ as the only co-reactant, all 12 processes of Co, Cu, Ni and W really gave oxides, but it gave the metal in 7. It was off by a mean 122 K (23% of the absolute temperature; +89 K with its sign) in 11 lowest reported temperatures of growth, most of all on the nitrides, against 79 K for guessing their median. In 11 temperatures of decomposition, many only bounds and none on Cu or Ni, it was off by 264 K (51%; +264 K), or 135 K (26%; +84 K) with graphite, against 66 K. Those figures count as 650 °C the 2 that didn't grow below that, and the 7 that didn't decompose (1 with graphite).", "Against the tabulated enthalpies of 26 whole reactions of 12 precursors (halides, carbonyls and RuO₄), for each molecule of precursor, the mean absolute error was 1.57 eV (47% of the mean size) in rev-vdW-DF2, 1.59 (47%) in r²SCAN+rVV10, 1.94 (57%) in optB88-vdW and 1.76 (52%) in RPBE. Every one was too far uphill in every method, so the methods' spread doesn't show this error. VASP repeated three of them in all but RPBE, and was a further 0.05 to 0.36 eV uphill (2% to 13% of the error). In rev-vdW-DF2, 93 differences between them of over 0.3 eV (5.1 on average) were 15% off, and 95% had the right sign. So rev-vdW-DF2 missed our pass mark (0.5 eV and 15%). For 3 that burn two precursors' ligands, the mean absolute error was 5.53 eV (8.9% of the mean size) in rev-vdW-DF2, 4.46 (7.1%) in r²SCAN+rVV10, 5.67 (9.1%) in optB88-vdW and 4.88 (7.8%) in RPBE. So rev-vdW-DF2 missed our pass mark (the same).", "Against 15 barriers of small molecules on Ru, Rh, Ir and NiAl, derived from measurements (three are those of functionals that match molecular beams, one of them RPBE), the mean absolute error was 0.41 eV (46% of the mean size) in rev-vdW-DF2, 0.50 (55%) in r²SCAN+rVV10, 0.35 (39%) in optB88-vdW and 0.16 (18%) in RPBE. On average rev-vdW-DF2 put the 7 from the gas 0.56 eV (77%) too low, the 5 splittings on the surface 0.29 eV (31%) too low and the 3 recombinations 0.28 eV (22%) too high. In rev-vdW-DF2, 29 differences between them of over 0.2 eV (0.87 on average) were 58% off, and 86% had the right sign. So rev-vdW-DF2 missed our pass mark (0.2 eV and 25%, with differences under 50% off and 85% right in sign). RPBE met it. Trends between faces are barely tested. No measured case had a halogen, a precursor or a large ligand, or was on Mo or a silicide.", "Against 9 binding energies of H, O and small molecules on Ru, Rh and Ir, derived from measurements, the mean absolute error was 0.33 eV (29% of the mean size) in rev-vdW-DF2, 0.49 (43%) in r²SCAN+rVV10, 0.33 (29%) in optB88-vdW and 0.29 (25%) in RPBE. In rev-vdW-DF2, all of them were too strong. RPBE's error is mostly that of NH₃ and two alkanes, which it binds too weakly or not at all. In rev-vdW-DF2, 7 differences between them of over 0.2 eV (0.61 on average) were 25% off, and 100% had the right sign. So rev-vdW-DF2 missed our pass mark (0.2 eV and 25%, with differences under 50% off and 85% right in sign). Trends between faces are barely tested. No measured case had a halogen, a precursor or a large ligand, or was on Mo or a compound."], "this_network": {"fragments": 104, "steps": {"with a saddle": 150, "with no saddle on their lowest proposed path": 1, "dropped, since a fragment of theirs falls apart by itself": 1}, "layers": 17}, "how_steps_are_given": "Each functional's list is the reaction energy and the barrier (electronic, in eV), and log10 of the rate constant per second at 200, 300 and 400 °C. All are for the bare face, and count from reactants that lie apart, so crowding changes them. A rate is the constant times each reactant's coverage, and a landing's is for one site at its dose's pressure. The bonds and the prefactor are rev-vdW-DF2's, and the prefactor goes with the electronic barrier at 300 °C. The lists of fastest steps rank only scissions, chosen transfers and desorption, and not additions or most other reverse steps, which may be faster.", "cycle": {"simulation": "rev-vdW-DF2's at 275 °C", "outcome": "self-limited growth, off the film's composition", "its last cycle's balance for each Cu atom, to two figures, without traces but with side reactions, which an endless supply of gas can make huge": "0.5 [Cu(iPr-amd)]2(g) + 5500 [Al(CH3)2Cl]2(g) + 180000 Al(CH3)2Cl(g) → 0.058 Cu3Al(s) + 0.79 Cu(s) + 0.92 Al(iPr-amd)Cl2(g) + 98000 Al(CH3)3(g) + 0.13 AlH(CH3)2(g) + 98000 Al(CH3)Cl2(g) + 16 AlCl3(g) + 0.06 CH3CH(CH3)NC(CH3)NC(CH3)CH3(g) + 1.1 CH3(g)", "route": "One closed route along that cycle's net flows, for one unit of Cu. Others run beside it, so its net reaction needn't be the balance. On balance this route takes up no H2.", "net": {"reaction": "1/2 [Cu(iPr-amd)]2(g) + [Al(CH3)2Cl]2(g) → Cu(s) + Al(iPr-amd)Cl2(g) + Al(CH3)3(g) + CH3(g)", "electronic energy, and free energy at 200, 300 and 400 °C with each gas at 1 bar, in eV": {"rev-vdW-DF2": [1.1, -0.25, -0.5, -0.75], "r²SCAN+rVV10": [0.85, -0.5, -0.75, -1.0], "optB88-vdW": [1.12, -0.22, -0.48, -0.72], "RPBE": [0.77, -0.58, -0.83, -1.08]}, "agreement": "The functionals agree on the sign at 300 °C, where they differ by up to 0.35 eV, or 55% of its mean size.", "by_other_methods": {"about": "Enthalpy at 298 K, partly from measurement. The gases and the solid's free atoms are in each method, in Gaussians, with rev-vdW-DF2's vibrations. The atoms condense by their elements' measured enthalpies of sublimation (CRC Handbook, 2000), and a compound forms from its elements in rev-vdW-DF2. It has no spin–orbit coupling, whose lowering of a heavy atom would put deposition further downhill. No rate or simulation uses it. Against the tabulated enthalpies of 12 reductions of gaseous halides and oxides by H₂, the mean absolute error was 0.46 eV (20% of the mean size) in ωB97M-V, 0.55 (23%) in ωB97M(2) and 0.35 (15%) in CCSD(T). So ωB97M-V missed our pass mark (0.5 eV and 15%). On the 26 reactions by which the slabs' methods were checked, the mean absolute error was 0.72 eV (21% of the mean size) in ωB97M-V, 0.85 (25%) in ωB97M(2) and 0.32 (9.4%) in CCSD(T). On the 3 that burn ligands, the mean absolute error was 1.68 eV (2.7% of the mean size) in ωB97M-V, 1.68 (2.7%) in ωB97M(2) and 0.32 (2.1%) in CCSD(T) (on the 1 that gave a value). No scored case had Rh or Ir.", "enthalpy_at_25_°C_eV": {"ωB97M-V": 1.03, "ωB97M(2)": 1.38}}}, "doses": [{"dose": "[Cu(iPr-amd)]2", "sum": "1/4 Cu9Al4(s) + 1/2 [Cu(iPr-amd)]2(g) + 2 Cl* → 13/4 Cu(s) + Al(iPr-amd)Cl2(g)", "steps": [{"step": "[Cu(iPr-amd)]2(g) → 2 Cu(iPr-amd)*", "times": "1/2", "rev-vdW-DF2": [-4.53, 0.0, 3.6, 3.6, 3.5], "r²SCAN+rVV10": [-5.35, 0.0, 3.6, 3.6, 3.5], "optB88-vdW": [-4.58, 0.0, 3.6, 3.6, 3.5], "RPBE": [-1.78, 0.0, 3.6, 3.6, 3.5]}, {"step": "Cu(iPr-amd)* → Cu* + iPr-amd*", "rev-vdW-DF2": [0.0, 0.48, 7.9, 8.7, 9.3], "r²SCAN+rVV10": [0.11, 0.61, 6.4, 7.5, 8.3], "optB88-vdW": [-0.03, 0.42, 8.5, 9.2, 9.7], "RPBE": [-0.07, 0.43, 8.4, 9.1, 9.7], "bonds_at_the_saddle": "Cu–N 2.70 Å", "log10_prefactor": 12.9}, {"step": "1/4 Cu9Al4(s) → 9/4 Cu(s) + Al*", "reaction_energy_eV": {"rev-vdW-DF2": 0.71, "r²SCAN+rVV10": 0.7, "optB88-vdW": 0.69, "RPBE": 0.72}}, {"step": "Al* + Cl* → AlCl*", "rev-vdW-DF2": [0.01, 0.4, 8.3, 9.1, 9.6], "r²SCAN+rVV10": [0.15, 0.63, 5.9, 7.1, 7.9], "optB88-vdW": [-0.01, 0.39, 8.4, 9.2, 9.7], "RPBE": [-0.17, 0.4, 8.4, 9.1, 9.6], "bonds_at_the_saddle": "Al–Cl 2.67 Å", "log10_prefactor": 12.7}, {"step": "AlCl* + iPr-amd* → Al(iPr-amd)Cl*", "rev-vdW-DF2": [-0.42, 1.6, 3.3, 4.6], "r²SCAN+rVV10": [-0.52, 0.98, 1.3, 3.1, 4.3], "optB88-vdW": [-0.51, 0.87, 2.4, 4.0, 5.1], "RPBE": [-0.34, 1.06, 0.4, 2.3, 3.7], "bonds_at_the_saddle": "Al–N 3.33 Å", "log10_prefactor": 11.7}, {"step": "Al(iPr-amd)Cl* + Cl* → Al(iPr-amd)Cl2*", "rev-vdW-DF2": [0.26, 0.36, 8.2, 8.9, 9.4], "r²SCAN+rVV10": [0.41, 0.47, 7.1, 8.0, 8.6], "optB88-vdW": [0.23, 0.32, 8.6, 9.3, 9.7], "RPBE": [0.36, 0.46, 7.2, 8.0, 8.7], "bonds_at_the_saddle": "Al–Cl 3.15 Å", "log10_prefactor": 12.1}, {"step": "Al(iPr-amd)Cl2* → Al(iPr-amd)Cl2(g)", "rev-vdW-DF2": [1.13, 1.13, 8.3, 10.2, 11.6], "r²SCAN+rVV10": [1.35, 1.35, 5.9, 8.3, 9.9], "optB88-vdW": [1.24, 1.24, 7.1, 9.2, 10.7], "RPBE": [-0.77, 0.0, 13.0, 13.1, 13.1], "log10_prefactor": 20.2}, {"step": "Cu* → Cu(s)", "reaction_energy_eV": {"rev-vdW-DF2": 0.0, "r²SCAN+rVV10": 0.02, "optB88-vdW": -0.02, "RPBE": 0.13}}]}, {"dose": "Al(CH3)2Cl", "sum": "9/4 Cu(s) + [Al(CH3)2Cl]2(g) → 1/4 Cu9Al4(s) + Al(CH3)3(g) + CH3(g) + 2 Cl*", "steps": [{"step": "[Al(CH3)2Cl]2(g) → 2 Al(CH3)2Cl*", "rev-vdW-DF2": [-1.21, 0.0, 4.4, 2.6, 1.0], "r²SCAN+rVV10": [-1.53, 0.0, 4.7, 3.8, 2.2], "optB88-vdW": [-1.27, 0.0, 4.5, 3.0, 1.4], "RPBE": [-0.01, 0.0, -2.3, -3.7, -4.7]}, {"step": "Al(CH3)2Cl* → Al(CH3)2* + Cl*", "rev-vdW-DF2": [0.12, 0.12, 12.7, 12.8, 12.9], "r²SCAN+rVV10": [0.08, 0.08, 13.0, 13.1, 13.1], "optB88-vdW": [0.13, 0.13, 12.6, 12.8, 12.9], "RPBE": [0.06, 0.06, 12.7, 12.8, 12.9], "bonds_at_the_saddle": "Al–Cl 3.29 Å", "log10_prefactor": 13.8}, {"step": "Al(CH3)2Cl* → Al(CH3)Cl* + CH3*", "rev-vdW-DF2": [0.03, 0.44, 7.8, 8.6, 9.2], "r²SCAN+rVV10": [-0.02, 0.47, 7.6, 8.4, 9.0], "optB88-vdW": [0.07, 0.45, 7.7, 8.5, 9.1], "RPBE": [0.03, 0.49, 7.3, 8.2, 8.8], "bonds_at_the_saddle": "Al–C 2.74 Å", "log10_prefactor": 12.5}, {"step": "Al(CH3)Cl* → AlCl* + CH3*", "rev-vdW-DF2": [0.1, 0.64, 5.0, 6.2, 7.0], "r²SCAN+rVV10": [-0.01, 0.59, 5.5, 6.6, 7.3], "optB88-vdW": [0.16, 0.72, 4.2, 5.5, 6.4], "RPBE": [0.0, 0.63, 5.1, 6.2, 7.0], "bonds_at_the_saddle": "Al–C 2.44 Å", "log10_prefactor": 11.8}, {"step": "Al(CH3)2* + CH3* → Al(CH3)3*, with no saddle by assumption", "note": "Many starts of Al(CH3)3* fell apart as they relaxed on the learned potential PET-MAD, so the simulation lets it split and rejoin with no saddle, beside any path that has one. DFT didn't test that.", "reaction_energy_eV": {"rev-vdW-DF2": 0.31, "r²SCAN+rVV10": 0.38, "optB88-vdW": 0.32, "RPBE": 0.43}}, {"step": "Al(CH3)3* → Al(CH3)3(g)", "rev-vdW-DF2": [0.87, 0.87, 8.7, 10.1, 11.1], "r²SCAN+rVV10": [1.08, 1.08, 6.4, 8.3, 9.5], "optB88-vdW": [0.9, 0.9, 8.4, 9.9, 10.9], "RPBE": [0.03, 0.03, 13.0, 13.1, 13.1], "log10_prefactor": 17.8}, {"step": "AlCl* → Al* + Cl*", "rev-vdW-DF2": [-0.01, 0.39, 8.1, 8.8, 9.3], "r²SCAN+rVV10": [-0.15, 0.49, 7.1, 8.0, 8.6], "optB88-vdW": [0.01, 0.41, 7.9, 8.7, 9.2], "RPBE": [0.17, 0.57, 6.2, 7.2, 8.0], "bonds_at_the_saddle": "Al–Cl 2.67 Å", "log10_prefactor": 12.2}, {"step": "CH3* → CH3(g)", "rev-vdW-DF2": [2.19, 2.19, -6.5, -2.7, 0.0], "r²SCAN+rVV10": [2.18, 2.18, -6.4, -2.6, 0.1], "optB88-vdW": [2.18, 2.18, -6.4, -2.6, 0.0], "RPBE": [1.79, 1.79, -2.3, 0.8, 2.9], "log10_prefactor": 16.6}, {"step": "9/4 Cu(s) + Al* → 1/4 Cu9Al4(s)", "reaction_energy_eV": {"rev-vdW-DF2": -0.71, "r²SCAN+rVV10": -0.7, "optB88-vdW": -0.69, "RPBE": -0.72}}]}]}, "competing_reactions": {"fastest_steps_of_each_reactant_and_ligand": {"Cu(iPr-amd)*": [{"step": "Cu(iPr-amd)* → Cu* + iPr-amd*", "values": "as above"}, {"step": "Cu(iPr-amd)* → Cu(CH3CH(CH3)NC(CH3)NC(CH3)CH3)* + H*", "rev-vdW-DF2": [0.5, 1.51, 0.2, 2.7, 4.4], "r²SCAN+rVV10": [0.61, 1.49, 0.4, 2.8, 4.5], "optB88-vdW": [0.46, 1.53, 0.0, 2.5, 4.2], "RPBE": [0.53, 1.47, 0.6, 3.0, 4.7], "bonds_at_the_saddle": "C–H 1.96 Å", "log10_prefactor": 15.9}, {"step": "Cu(iPr-amd)* + H* → Cu* + HiPr-amd*", "rev-vdW-DF2": [0.39, 1.39, -0.9, 1.6, 3.4], "r²SCAN+rVV10": [0.53, 1.62, -3.4, -0.4, 1.7], "optB88-vdW": [0.41, 1.45, -1.5, 1.1, 3.0], "RPBE": [-0.12, 1.25, 0.6, 2.9, 4.5], "bonds_at_the_saddle": "Cu–N 2.15 Å, N–H 1.46 Å", "log10_prefactor": 13.9}, {"step": "Cu(iPr-amd)* → Cu(iPr-amd)(g)", "rev-vdW-DF2": [4.47, 4.47, -26.4, -18.3, -12.6], "r²SCAN+rVV10": [5.14, 5.14, -33.5, -24.2, -17.7], "optB88-vdW": [4.53, 4.53, -27.0, -18.8, -13.1], "RPBE": [2.66, 2.66, -7.1, -2.4, 0.9], "log10_prefactor": 21.0}], "Al(CH3)2Cl*": [{"step": "Al(CH3)2Cl* → Al(CH3)2* + Cl*", "values": "as above"}, {"step": "Al(CH3)2Cl* → Al(CH3)Cl* + CH3*", "values": "as above"}, {"step": "Al(CH3)2Cl* → Al(CH3)2Cl(g)", "rev-vdW-DF2": [1.25, 1.25, 4.3, 6.5, 7.9], "r²SCAN+rVV10": [1.48, 1.48, 1.8, 4.4, 6.2], "optB88-vdW": [1.3, 1.3, 3.8, 6.0, 7.6], "RPBE": [0.47, 0.47, 12.6, 13.1, 13.1], "log10_prefactor": 17.4}], "H2*": [{"step": "H2* → H2(g)", "rev-vdW-DF2": [0.04, 0.04, 11.5, 11.4, 11.4], "r²SCAN+rVV10": [0.04, 0.04, 11.6, 11.5, 11.4], "optB88-vdW": [0.06, 0.06, 11.4, 11.3, 11.3], "RPBE": [-0.01, 0.0, 12.1, 11.9, 11.7], "log10_prefactor": 11.8}, {"step": "H2* → 2 H*", "rev-vdW-DF2": [-0.45, 0.68, 3.5, 4.6, 5.3], "r²SCAN+rVV10": [-0.78, 0.42, 6.2, 6.8, 7.3], "optB88-vdW": [-0.41, 0.79, 2.3, 3.6, 4.5], "RPBE": [-0.34, 0.83, 2.0, 3.3, 4.3], "bonds_at_the_saddle": "H–H 1.23 Å", "log10_prefactor": 10.6}], "iPr-amd*": [{"step": "iPr-amd* → CH3CH(CH3)NCCH3* + CH3CH(CH3)N*", "rev-vdW-DF2": [-0.44, 1.16, 0.2, 2.2, 3.6], "r²SCAN+rVV10": [-0.49, 1.37, -2.0, 0.4, 2.1], "optB88-vdW": [-0.53, 1.12, 0.7, 2.6, 4.0], "RPBE": [-0.49, 1.25, -0.8, 1.4, 2.9], "bonds_at_the_saddle": "C–N 1.93 Å", "log10_prefactor": 12.4}, {"step": "iPr-amd* → CH3CH(CH3)NC(CH3)NC(CH3)CH3* + H*", "rev-vdW-DF2": [0.27, 1.4, -0.4, 1.8, 3.5], "r²SCAN+rVV10": [0.09, 1.29, 0.7, 2.8, 4.3], "optB88-vdW": [0.29, 1.43, -0.7, 1.7, 3.3], "RPBE": [0.47, 1.51, -1.6, 0.9, 2.7], "bonds_at_the_saddle": "C–H 2.22 Å", "log10_prefactor": 14.2}, {"step": "iPr-amd* → CH3CH(CH3)NC(CH3)N* + CH3CHCH3*", "rev-vdW-DF2": [-0.43, 1.65, -2.8, 0.2, 2.2], "r²SCAN+rVV10": [-0.65, 1.75, -3.8, -0.7, 1.5], "optB88-vdW": [-0.5, 1.52, -1.4, 1.3, 3.2], "RPBE": [-0.63, 1.5, -1.1, 1.5, 3.4], "bonds_at_the_saddle": "N–C 2.51 Å", "log10_prefactor": 14.7}], "CH3*": [{"step": "CH3* → CH2* + H*", "rev-vdW-DF2": [0.57, 1.35, -0.9, 1.4, 3.0], "r²SCAN+rVV10": [0.5, 1.33, -0.6, 1.6, 3.2], "optB88-vdW": [0.6, 1.42, -1.6, 0.8, 2.5], "RPBE": [0.72, 1.47, -2.1, 0.4, 2.2], "bonds_at_the_saddle": "C–H 1.92 Å", "log10_prefactor": 13.3}, {"step": "CH3* → CH3(g)", "values": "as above"}]}, "the_precursor_alone": {"about": "One dose and purge of the precursor on the clean face at 400 °C, in rev-vdW-DF2's simulation.", "gases_given_off_less_taken_up_per_nm2": {"CH3CH(CH3)NC(CH3)NC(CH3)CH3(g)": 20, "[Cu(iPr-amd)]2(g)": -18, "H2(g)": 16, "HiPr-amd(g)": 10, "CH3CH(CH3)NCHCH3(g)": 6.7, "CH3CCH(g)": 4.5, "HCN(g)": 1.3}, "left_on_each_nm2": {"Cu*": 6.5, "N*": 6.1, "CHCC*": 1.6}, "one_of_its_routes": "2/5 CuAl2(s) + [Cu(iPr-amd)]2(g) → 4/5 Cu3Al(s) + HiPr-amd(g) + CH3CH(CH3)NC(CH3)NC(CH3)CH3(g)", "steps": [{"step": "[Cu(iPr-amd)]2(g) → 2 Cu(iPr-amd)*", "values": "as above"}, {"step": "Cu(iPr-amd)* → Cu* + iPr-amd*", "times": "2", "values": "as above"}, {"step": "iPr-amd* → CH3CH(CH3)NC(CH3)NC(CH3)CH3* + H*", "values": "as above"}, {"step": "iPr-amd* + H* → HiPr-amd*", "rev-vdW-DF2": [0.39, 1.16, 0.6, 2.7, 4.2], "r²SCAN+rVV10": [0.42, 1.39, -1.9, 0.7, 2.5], "optB88-vdW": [0.44, 1.18, 0.3, 2.5, 4.0], "RPBE": [-0.06, 0.99, 2.4, 4.2, 5.5], "bonds_at_the_saddle": "N–H 1.42 Å", "log10_prefactor": 12.9}, {"step": "HiPr-amd* → HiPr-amd(g)", "rev-vdW-DF2": [1.44, 1.44, 4.6, 7.0, 8.7], "r²SCAN+rVV10": [1.71, 1.71, 1.6, 4.6, 6.6], "optB88-vdW": [1.53, 1.53, 3.5, 6.2, 8.0], "RPBE": [0.2, 0.2, 13.0, 13.1, 13.1], "log10_prefactor": 19.7}, {"step": "CH3CH(CH3)NC(CH3)NC(CH3)CH3* → CH3CH(CH3)NC(CH3)NC(CH3)CH3(g)", "rev-vdW-DF2": [2.26, 2.26, -3.1, 1.0, 3.8], "r²SCAN+rVV10": [2.57, 2.57, -6.4, -1.7, 1.5], "optB88-vdW": [2.37, 2.37, -4.2, 0.1, 3.0], "RPBE": [0.4, 0.4, 13.0, 13.1, 13.1], "log10_prefactor": 20.9}, {"step": "Cu* → Cu(s)", "times": "2", "values": "as above"}, {"step": "3/5 CuAl2(s) → 1/5 Cu3Al(s) + Al*", "times": "2/3", "reaction_energy_eV": {"rev-vdW-DF2": 0.17, "r²SCAN+rVV10": 0.07, "optB88-vdW": 0.18, "RPBE": 0.17}}, {"step": "3 Cu(s) + Al* → Cu3Al(s)", "times": "2/3", "reaction_energy_eV": {"rev-vdW-DF2": -0.78, "r²SCAN+rVV10": -0.77, "optB88-vdW": -0.75, "RPBE": -0.78}}]}, "by_thermodynamics": {"about": "Each reactant's most favourable overall reaction by itself or with the film, whatever its rate, among the calculated solids and this network's gases, by rev-vdW-DF2's free energy at 300 °C.", "[Cu(iPr-amd)]2": {"reaction": "82/3 CuAl2(s) + [Cu(iPr-amd)]2(g) → 16/3 Al4C3(s) + 88/3 CuAl(s) + 4 AlN(s) + 17 H2(g)", "electronic energy, and free energy at 200, 300 and 400 °C with each gas at 1 bar, in eV": {"rev-vdW-DF2": [-14.04, -25.14, -26.61, -28.1], "r²SCAN+rVV10": [-17.19, -28.29, -29.75, -31.24], "optB88-vdW": [-18.0, -29.1, -30.56, -32.05], "RPBE": [-6.79, -17.88, -19.35, -20.84]}, "agreement": "The functionals agree on the sign at 300 °C, where they differ by up to 11.21 eV, or 42% of its mean size."}, "Al(CH3)2Cl": {"reaction": "2 CuAl2(s) + Al(CH3)2Cl(g) → 2/3 Al4C3(s) + 1/3 AlCl3(s) + 2 CuAl(s) + 3 H2(g)", "electronic energy, and free energy at 200, 300 and 400 °C with each gas at 1 bar, in eV": {"rev-vdW-DF2": [-0.31, -1.3, -1.39, -1.5], "r²SCAN+rVV10": [-0.48, -1.47, -1.56, -1.67], "optB88-vdW": [-0.62, -1.61, -1.71, -1.81], "RPBE": [1.03, 0.04, -0.05, -0.16]}, "agreement": "The functionals agree on the sign at 300 °C, where they differ by up to 1.66 eV, or 141% of its mean size."}, "H2": "none"}, "decomposition_in_the_gas": {"method": "Single points in Gaussian bases in our DFT code, on PBE0-D3(BJ) structures, for the single steps that a search with the learned potential OrbMol-v2 found likeliest. Saddles have transition-state theory's rates, and bonds that break without one a ceiling, from rejoining at every collision. The rates are for 10 Pa of the vapour in 100 Pa of N2, and are forward ones alone, so less is lost where the products rejoin. Surfaces, chains and routes of several steps aren't counted, and can be far faster. Against 5 measured rates of silanes' and aluminium alkyls' eliminations at high pressure, the rates were off by a mean factor of 18.1 in ωB97M-V, 19.8 in PBE0-D3(BJ) and 86.0 in r²SCAN-D4. As free-energy barriers, in ωB97M-V, 8 differences between them of over 0.2 eV (0.68 on average) were 29% off, and 100% had the right sign. So ωB97M-V missed our pass mark (tenfold, with differences under 50% off and 85% right in sign). No transition metal's rate was checked, nor the slowing at low pressure. These rates aren't in the simulation.", "[Cu(iPr-amd)]2": {"fastest_at_400_°C": "Cu(iPr-amd) → CuH + CH3CH(CH3)NC(CH3)NC(CH3)CH3", "doubts": ["These are the rates of the route through single Cu(iPr-amd) alone, and neither the vapour's rate nor a ceiling on it: at 300 °C it's mostly oligomers, which may decompose far faster by themselves."], "log10 of the calculated channels' forward rate per second at 200, 300 and 400 °C": {"ωB97M-V": [-9.6, -4.2, -0.9], "PBE0-D3(BJ)": [-11.1, -5.0, -1.5], "r²SCAN-D4": [-12.3, -6.6, -3.1], "ωB97M(2)": [-13.4, -6.9, -2.8]}, "notes_on_the_results": {"doubts": ["The splitting of Cu2(iPr-amd)2 isn't counted as decomposition. In ωB97M-V, under 0.1% of the formula units in 10 Pa are single Cu(iPr-amd) at 100 °C, and under 0.1% at 400 °C. The total lacks their reactions with each other, and the oligomers' own channels."]}}, "Al(CH3)2Cl": {"fastest_at_400_°C": "Al(CH3)2Cl → Al(CH3)Cl + CH3", "doubts": ["Some of these results are doubtful; see the notes after them."], "log10 of a ceiling on the calculated channels' forward rate per second at 200, 300 and 400 °C": {"ωB97M-V": [-21.8, -14.8, -9.9], "PBE0-D3(BJ)": [-19.4, -12.7, -8.2], "r²SCAN-D4": [-18.0, -11.5, -7.2], "ωB97M(2)": [-21.3, -14.4, -9.6], "CCSD(T)": [-20.6, -13.8, -9.1]}, "notes_on_the_results": {"doubts": ["The splitting of Al2(CH3)4Cl2 isn't counted as decomposition. In ωB97M-V, 0.942% of the formula units in 10 Pa are single Al(CH3)2Cl at 100 °C, and 100% at 400 °C. The total lacks their reactions with each other, and the oligomers' own channels."]}}, "H2": {"fastest_at_400_°C": "H2 → 2 H", "log10 of a ceiling on the calculated channels' forward rate per second at 200, 300 and 400 °C": {"ωB97M-V": [-39.8, -31.6, -25.8], "PBE0-D3(BJ)": [-38.0, -30.1, -24.5], "r²SCAN-D4": [-39.4, -31.3, -25.6], "ωB97M(2)": [-39.8, -31.6, -25.8], "CCSD(T)": [-40.2, -31.9, -26.1]}}}}, "simulated_growth": {"about": "Simulated every 25 °C. Growth is the metal's atoms a nm² in the last cycle, and counts from 0.15. It's unlimited, as in chemical vapour deposition, if it's over 30 or if a dose of the precursor by itself still deposits over a quarter as much after 200 to 1,900 s of it, on the shared steps, which lack any traps or routes that this cycle's add. That deposit may then still be changing, by tenfold or more. What one reactant deposits otherwise is named at about that share, and etching is a net loss of the metal. Such rates assume an endless supply of gas. Self-limited growth needn't be saturated, since the cycle may clear the residues that stop a reactant by itself. A window is where growth is self-limited, the metal's share of the deposit is within 9 at.% of the film's, the precursor doesn't go on depositing with its residues, and no foreign solid is named. One is named only if it's favoured at the end of every dose (in unlimited growth, of the precursor's), among the elements and the incomplete set of compounds, nearly all binary, that were calculated. The face also has to hold over one atom a nm² of each of its foreign elements, even if only in whole ligands, so a solid may be favoured within a window too. Of several, the one that gains most for each of its atoms is named, though another may be more stable. Where the cycles swing, and no solid passes that test in all of them, one that passes it in over half of them is named. All four functionals put every checked deposition from a halide, a carbonyl or RuO4 too far uphill, by about half of its enthalpy's mean size, so a lack of growth, or etching, may be false even where they agree.", "doubt": "Any metal from the precursor by itself grows at this compound face's rates, though it would soon cover the face, so such growth may be false. As the precursor lands, a ligand already lets go of much of its hold on the metal, so its binding includes that, and its first barriers aren't those of the whole molecule. Whether a search finds such a form is partly chance, and can make similar precursors' binding differ by over 2 eV. The precursor's carbon has no sink in the model's main runs, so any that stays shuts the face, and limits the growth by assumption. A lack of deposition by the precursor alone, or a window's upper end, is therefore no sign that it's stable. In the other limit, if its carbon can also become graphite with no barrier, which may be too easy, the precursor alone first goes on depositing at 400 °C in rev-vdW-DF2. Only bare C atoms and chains become graphite, so any other fragments can jam the face, and delay that by over 100 K. Growth counts as self-limited at 275 to 325 °C in RPBE, though it's unlimited at a lower temperature. Only thresholds tell the two apart, so it may still rise in step with the dose. At 100 and 400 °C in rev-vdW-DF2; 200 °C in r²SCAN+rVV10; 400 °C in optB88-vdW the cycles don't settle, but swing, and their mean is given. Such swings need the model's uniform layer, and may not be real. In rev-vdW-DF2 at 300 and 350 to 400 °C a dose converts or removes nearly all of the main solid in the one layer within reach, so with a deeper reach it might go on. Near or below the simulated amounts of Cu*, C*, Cl* and N*, DFT's layers rebuild the face or react, so their saturation is unsure, and a real face may go on reacting.", "rev-vdW-DF2": {"outcomes": {"50 °C": "no growth of CuAl2, with solid AlN favoured", "75 °C": "no growth of CuAl2, with solid C favoured", "100 to 125 °C": "self-limited growth, off the film's composition, with solid C favoured", "150 to 225 °C": "no growth of CuAl2, with solid C favoured", "250 to 275 °C": "self-limited growth, off the film's composition", "300 °C": "self-limited growth, off the film's composition, with solid AlN favoured; a dose converts or removes nearly all of the main solid within reach, so the amounts may depend on that assumed depth", "325 °C": "self-limited growth, off the film's composition, with solid AlN favoured", "350 to 425 °C": "unlimited growth, off the film's composition, with solid C favoured; a dose converts or removes nearly all of the main solid within reach, so the amounts may depend on that assumed depth", "450 to 650 °C": "unlimited growth, off the film's composition, with solid C favoured"}, "°C": [100, 150, 200, 250, 300, 350, 400], "Cu in a cycle": [0.23, 0.028, 0.099, 0.38, 3.0, 2.9, 22], "Al in a cycle": [0, 0, 0, 0.0085, 0.7, 1.3, 19], "Cu from the precursor alone, with no sink for its carbon": [0.013, 0.0077, 0.006, 0.03, 0.029, 0.73, 6.1], "Cu from the precursor alone, if its residues can form solids, and its carbon graphite, with no barrier": [0.013, 0.0077, 0.0075, 0.043, 0.029, 0.0089, 0.15], "still_changing_in_the_last_cycle": "125 to 250 °C", "earlier_cycles_that_did_grow_where_the_last_doesn't,_if_ten_or_more": {"75 °C": 28, "150 °C": 40, "175 °C": 26, "200 °C": 77, "225 °C": 82}, "where_the_layer_swings_from_cycle_to_cycle_so_that_the_last_ones'_mean_is_given": "100 and 400 °C", "C left in broken ligands by its first dose": [0.39, 4.0, 13, 12, 5.1, 4.9, 5.9], "at_75_°C_where_the_cycles_give_no_growth": {"left_on_each_nm2": {"Cl*": 7.0, "Cu*": 6.5, "CH3*": 3.1, "Cu(iPr-amd)*": 0.6}, "most_limiting_step": "Al(CH3)2Cl* → Al(CH3)Cl* + CH3*, in the dose and purge of Al(CH3)2Cl. Its barrier on the bare face is 0.44 eV. Made ten times faster both ways, it raises the growth a few cycles later from 0.006 to 0.084, the most of 1 tried that pile up no residue. Over the last 20 of 200 more cycles the mean growth is 0.024 with that haste, and 0.009 without."}}, "r²SCAN+rVV10": {"outcomes": {"50 to 75 °C": "no growth of CuAl2, with solid AlN favoured", "100 °C": "self-limited growth, off the film's composition, with solid C favoured", "125 °C": "self-limited growth, off the film's composition, with solid AlN favoured", "150 to 200 °C": "growth, off the film's composition, with solid AlN favoured; the co-reactant by itself, from the clean face, goes on depositing its own metal", "225 to 275 °C": "growth, off the film's composition, with solid AlN favoured; a dose converts or removes nearly all of the main solid within reach, so the amounts may depend on that assumed depth; the co-reactant by itself, from the clean face, goes on depositing its own metal", "300 to 400 °C": "unlimited growth, off the film's composition, with solid C favoured; a dose converts or removes nearly all of the main solid within reach, so the amounts may depend on that assumed depth; the co-reactant by itself, from the clean face, goes on depositing its own metal", "425 to 500 °C": "unlimited growth, off the film's composition; a dose converts or removes nearly all of the main solid within reach, so the amounts may depend on that assumed depth; the co-reactant by itself, from the clean face, goes on depositing its own metal", "525 to 600 °C": "unlimited growth, off the film's composition", "625 to 650 °C": "unlimited growth, off the film's composition, with solid C favoured"}, "°C": [100, 150, 200, 250, 300, 350, 400], "Cu in a cycle": [0.17, 0.29, 1.5, 5.9, 140, 3400, 10000], "Al in a cycle": [0, 0.098, 0.53, 2.7, 63, 780, 3800], "Cu from the precursor alone, with no sink for its carbon": [0.015, 0.024, 0.059, 0, 0.0075, 37, 250], "Cu from the precursor alone, if its residues can form solids, and its carbon graphite, with no barrier": [0.015, 0.024, 0.059, 0, 0.97, 0.19, 2.5], "atoms from Al(CH3)2Cl alone, in one dose after a long exposure of the clean face": [0, 0.28, 6.5, 83, 600, 3200, 12000], "still_changing_in_the_last_cycle": "125 and 175 °C", "where_the_layer_swings_from_cycle_to_cycle_so_that_the_last_ones'_mean_is_given": "200 °C", "C left in broken ligands by its first dose": [0, 6.9, 14, 9.1, 5.1, 4.4, 0.82], "at_75_°C_where_the_cycles_give_no_growth": {"left_on_each_nm2": {"Cu*": 6.5, "Cl*": 5.1, "H*": 4.3, "Cu(iPr-amd)*": 1.7}, "most_limiting_step": "None was found within a few cycles, but making CH3* → CH2* + H* ten times faster both ways helps later. Over the last 20 of 200 more cycles the mean growth is 0.05 with that haste, and 0.0083 without. No other step was followed so long."}}, "optB88-vdW": {"outcomes": {"50 to 75 °C": "no growth of CuAl2, with solid AlN favoured", "100 to 200 °C": "no growth of CuAl2, with solid C favoured", "225 to 250 °C": "no growth of CuAl2", "275 °C": "self-limited growth, off the film's composition", "300 °C": "self-limited growth, off the film's composition, with solid AlN favoured", "325 to 400 °C": "self-limited growth, off the film's composition, with solid AlN favoured; a dose converts or removes nearly all of the main solid within reach, so the amounts may depend on that assumed depth", "425 °C": "self-limited growth, off the film's composition; a dose converts or removes nearly all of the main solid within reach, so the amounts may depend on that assumed depth", "450 to 525 °C": "unlimited growth, off the film's composition, with solid C favoured; a dose converts or removes nearly all of the main solid within reach, so the amounts may depend on that assumed depth", "550 to 650 °C": "unlimited growth, off the film's composition, with solid C favoured"}, "°C": [100, 150, 200, 250, 300, 350, 400], "Cu in a cycle": [0.04, 0.023, 0.011, 0.13, 1.8, 3.4, 12], "Al in a cycle": [0, 0, 0, 0, 0.23, 1.3, 4.7], "Cu from the precursor alone, with no sink for its carbon": [0.0083, 0, 0.023, 0.02, 0.03, 0.23, 1.9], "Cu from the precursor alone, if its residues can form solids, and its carbon graphite, with no barrier": [0.0083, 0, 0.024, 0.021, 0.027, 0, 0.022], "still_changing_in_the_last_cycle": "125 and 175 °C", "earlier_cycles_that_did_grow_where_the_last_doesn't,_if_ten_or_more": {"100 °C": 18, "125 °C": 63, "150 °C": 18, "175 °C": 15, "200 °C": 30, "225 °C": 16, "250 °C": 24}, "where_the_layer_swings_from_cycle_to_cycle_so_that_the_last_ones'_mean_is_given": "400 to 425 °C", "C left in broken ligands by its first dose": [0.2, 7.2, 7.8, 3.7, 0.48, 0.92, 1.2], "at_250_°C_where_the_cycles_give_no_growth": {"left_on_each_nm2": {"N*": 10, "Cu*": 6.5, "Cl*": 4.0, "CuCl*": 0.098}, "most_limiting_step": "CH3* → CH3(g), in the dose and purge of Al(CH3)2Cl. Its barrier on the bare face is 2.18 eV. Made ten times faster both ways, it raises the growth a few cycles later from 0.13 to 1.2, the most of 23 tried that pile up no residue. Over the last 20 of 200 more cycles the mean growth is 1.2 with that haste, and 0.13 without."}}, "RPBE": {"outcomes": {"50 to 75 °C": "no growth of CuAl2, with solid AlN favoured", "100 °C": "self-limited growth, off the film's composition, with solid C favoured", "125 °C": "no growth of CuAl2, with solid C favoured", "150 to 225 °C": "self-limited growth, off the film's composition, with solid C favoured", "250 °C": "unlimited growth, off the film's composition, with solid C favoured; a dose converts or removes nearly all of the main solid within reach, so the amounts may depend on that assumed depth", "275 °C": "self-limited growth, off the film's composition, with solid C favoured", "300 to 325 °C": "self-limited growth, off the film's composition, with solid AlN favoured", "350 to 400 °C": "growth, off the film's composition, with solid AlN favoured; the co-reactant by itself, from the clean face, goes on depositing its own metal", "425 °C": "growth, with solid AlN favoured; the co-reactant by itself, from the clean face, goes on depositing its own metal", "450 °C": "growth, with solid AlN favoured; a dose converts or removes nearly all of the main solid within reach, so the amounts may depend on that assumed depth; the co-reactant by itself, from the clean face, goes on depositing its own metal", "475 °C": "unlimited growth, with solid C favoured; a dose converts or removes nearly all of the main solid within reach, so the amounts may depend on that assumed depth; the co-reactant by itself, from the clean face, goes on depositing its own metal", "500 °C": "unlimited growth, with solid AlN favoured; a dose converts or removes nearly all of the main solid within reach, so the amounts may depend on that assumed depth; the co-reactant by itself, from the clean face, goes on depositing its own metal", "525 to 550 °C": "unlimited growth, off the film's composition, with solid AlN favoured; a dose converts or removes nearly all of the main solid within reach, so the amounts may depend on that assumed depth; the co-reactant by itself, from the clean face, goes on depositing its own metal", "575 °C": "unlimited growth, off the film's composition, with solid AlN favoured; the co-reactant by itself, from the clean face, goes on depositing its own metal", "600 to 625 °C": "unlimited growth, with solid AlN favoured; the co-reactant by itself, from the clean face, goes on depositing its own metal", "650 °C": "unlimited growth, with solid AlN favoured"}, "°C": [100, 150, 200, 250, 300, 350, 400], "Cu in a cycle": [0.42, 0.16, 0.53, 0.38, 1.5, 2.3, 7.7], "Al in a cycle": [-0.17, 0, 0, 0.18, 1.1, 2.5, 10], "Cu from the precursor alone, with no sink for its carbon": [0, 0.016, 0.024, 0.17, 0.029, 0.038, 0.12], "Cu from the precursor alone, if its residues can form solids, and its carbon graphite, with no barrier": [0, 0.016, 0.024, 0.17, 0.027, 0.029, 0.026], "atoms from Al(CH3)2Cl alone, in one dose after a long exposure of the clean face": [0, 0, 0, 0.0061, 0.0072, 7.9, 81], "still_changing_in_the_last_cycle": "100 and 150 to 250 °C", "earlier_cycles_that_did_grow_where_the_last_doesn't,_if_ten_or_more": {"125 °C": 34}, "C left in broken ligands by its first dose": [0.032, 0.87, 5.2, 13, 8.6, 3.0, 0.096], "at_75_°C_where_the_cycles_give_no_growth": {"left_on_each_nm2": {"Al*": 2.0, "Al(iPr-amd)*": 1.9, "Cu*": 1.1, "iPr-amd*": 0.84}, "most_limiting_step": "The face is still slowly filling with C and N, of which the doses remove less than they bring."}}, "rev-vdW-DF2, if every adsorbate crowds every other": {"50 to 75 °C": "no growth of CuAl2, with solid AlN favoured", "100 to 225 °C": "no growth of CuAl2, with solid C favoured", "250 to 300 °C": "no growth of CuAl2, with solid AlN favoured", "325 to 375 °C": "self-limited growth, off the film's composition, with solid C favoured", "400 °C": "self-limited growth, off the film's composition, with solid AlN favoured; a dose converts or removes nearly all of the main solid within reach, so the amounts may depend on that assumed depth", "425 to 475 °C": "unlimited growth, off the film's composition, with solid C favoured; a dose converts or removes nearly all of the main solid within reach, so the amounts may depend on that assumed depth", "500 to 550 °C": "unlimited growth, off the film's composition, with solid AlN favoured; a dose converts or removes nearly all of the main solid within reach, so the amounts may depend on that assumed depth", "575 to 600 °C": "unlimited growth, off the film's composition, with solid AlN favoured", "625 to 650 °C": "unlimited growth, off the film's composition"}, "rev-vdW-DF2, if a metal atom can join or leave the film with one halogen, as at a kink": {"50 °C": "no growth of CuAl2, with solid AlN favoured", "75 °C": "no growth of CuAl2, with solid C favoured", "100 to 125 °C": "self-limited growth, off the film's composition, with solid C favoured", "150 to 225 °C": "no growth of CuAl2, with solid C favoured", "250 to 275 °C": "self-limited growth, off the film's composition", "300 °C": "self-limited growth, off the film's composition, with solid AlN favoured; a dose converts or removes nearly all of the main solid within reach, so the amounts may depend on that assumed depth", "325 °C": "self-limited growth, off the film's composition, with solid AlN favoured", "350 to 425 °C": "unlimited growth, off the film's composition, with solid C favoured; a dose converts or removes nearly all of the main solid within reach, so the amounts may depend on that assumed depth", "450 to 650 °C": "unlimited growth, off the film's composition, with solid C favoured"}}, "one_simulated_cycle": {"about": "Cycle 100 of rev-vdW-DF2's simulation at 275 °C, on each nm². Only the largest amounts are given.", "doses": [{"dose": "[Cu(iPr-amd)]2", "gases_given_off_less_taken_up": {"Al(iPr-amd)Cl2(g)": 1.0, "[Cu(iPr-amd)]2(g)": -0.57, "CH3CH(CH3)NC(CH3)NC(CH3)CH3(g)": 0.069, "H2(g)": 0.042, "HiPr-amd(g)": 0.011, "CH3CH(CH3)NCHCH3(g)": 0.0076}, "left_after_its_purge": {"N*": 10, "Cu*": 6.5, "Cl*": 1.9, "CuCl*": 0.1}, "change_in_solids": {"Cu(s)": 4.2, "Cu3Al(s)": -0.81, "Cu9Al4(s)": -0.056}}, {"dose": "Al(CH3)2Cl", "gases_given_off_less_taken_up": {"Al(CH3)2Cl(g)": -210000, "Al(CH3)3(g)": 110000, "Al(CH3)Cl2(g)": 110000, "[Al(CH3)2Cl]2(g)": -6200, "AlCl3(g)": 19, "CH3(g)": 1.3, "AlH(CH3)2(g)": 0.14}, "left_after_its_purge": {"N*": 10, "Cu*": 6.5, "Cl*": 4.0, "CuCl*": 0.21}, "change_in_solids": {"Cu(s)": -3.5, "Cu3Al(s)": 0.94, "Cu9Al4(s)": 0.061}}, {"dose": "H2", "gases_given_off_less_taken_up": {"H2(g)": -0.063, "AlCl3(g)": 0.034, "Al(CH3)Cl2(g)": 0.027, "HCl(g)": 0.023, "CH3CCH(g)": 0.013, "C2H2(g)": 0.0064}, "left_after_its_purge": {"N*": 10, "Cu*": 6.5, "Cl*": 3.9, "CuCl*": 0.2}, "change_in_solids": {"Cu(s)": 0.19, "Cu3Al(s)": -0.058}}]}, "simulated_window_up_to_400_°C": {"rev-vdW-DF2": "none", "r²SCAN+rVV10": "none", "optB88-vdW": "none", "RPBE": "none", "agreement": "No functional has one.", "rev-vdW-DF2, if every adsorbate crowds every other": "none", "rev-vdW-DF2, if a metal atom can join or leave the film with one halogen, as at a kink": "none", "self-limited growth, without the window's other conditions": {"rev-vdW-DF2": "100 to 125 and 250 to 325 °C", "r²SCAN+rVV10": "100 to 125 °C", "optB88-vdW": "275 to 400 °C", "RPBE": "100, 150 to 225 and 275 to 325 °C"}}}